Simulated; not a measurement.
{"formula": "CsBiBeTe3", "space_group": "P2_1/m", "property": "Bader charges", "method": {"name": "r²SCAN+rVV10, with Bader's analysis of the density", "program": "our DFT code", "known_error": "In our tests on over 100 crystals, our DFT code's and VASP's mean charges of an element differed by 0.01 e in the median, and by about 0.3 e at most, in perchlorates, where our DFT code's match a calculation with all the electrons."}, "notes": ["Sites are numbered by element in the order of the structure's list, and are given only where an element's atoms differ by 0.05 e or more.", "A Bader charge is not an oxidation state: in a salt it's usually smaller, and in an alloy it also counts how the atoms share the space.", "Our own script averages the atoms' charges, and gives any maximum of the density on a bond between two like atoms of a non-metal or metalloid to those atoms.", "The values leave out spin–orbit coupling.", "The remaining notes are on the crystal's structure and ground state.", "Without spin–orbit coupling, the gap in r²SCAN+rVV10 of a compound of Pb, Bi or Po can be far wider than the real one, as it is in PbTe and Bi₂Te₃.", "With spin–orbit coupling a gap in r²SCAN+rVV10 is usually too narrow, so it needn't be nearer the real one than the gap without."], "structure": {"cell": {"a": 10.343, "b": 4.316, "c": 10.627, "beta": 110.9}, "sites": [["Cs", "2e", 0.2456, 0.25, 0.2058], ["Bi", "2e", 0.129, 0.25, 0.6675], ["Be", "2e", 0.6049, 0.25, 0.0755], ["Te", "2e", 0.4644, 0.25, 0.8299], ["Te", "2e", 0.8216, 0.25, 0.5257], ["Te", "2e", 0.8539, 0.25, 0.1174]], "relaxed_in": "r²SCAN+rVV10", "starting_structure": "a calculated one from the Alexandria database"}, "values": {"mean_charges_e": {"Cs": 0.78, "Bi": 0.87, "Be": 1.54, "Te": -1.06}, "charges_of_unlike_sites_e": {"Te1": -1.44, "Te2": -0.7, "Te3": -1.04}, "mean_basin_volumes_Å3": {"Cs": 39.3, "Bi": 25.9, "Be": 3.5, "Te": 47.7}}, "ground_state": {"method": "r²SCAN+rVV10", "program": "our DFT code", "energy_above_hull_meV_per_atom": 41, "magnetic_order": "none"}, "notes_on_the_results": {"notes": ["The basins leave out 4% of the cell, where the density is under 0.001 electrons per bohr³."]}, "run_times": {"this_property": ["Our DFT code, r²SCAN+rVV10 single point with Bader charges (12 atoms, 100 k-points): 28 s on 16 vCPUs (Intel Xeon)."]}}